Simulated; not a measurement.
{"formula": "TlMgPO4·6H2O", "space_group": "Pmn2_1", "property": "electric field gradients and quadrupole couplings", "method": {"name": "r²SCAN+rVV10", "program": "dft", "known_error": "In our tests on 74 crystals, 83 quadrupole couplings of various elements lay typically 10% from the measured ones, and within 25% four times in five, though small ones can be far off."}, "notes": ["The gradients are for atoms at rest. Vzz is the tensor's principal value of largest size. A coupling is the size of eQVzz/h, for the isotope's tabulated quadrupole moment Q (Stone, IAEA, INDC(NDS)-0833, 2021). A site's number counts its element's sites in the structure's order.", "Spin–orbit coupling is left out, which can move the gradients at and beside Tl. In our tests it moved some heavy elements' by next to nothing, and Bi's in Bi₂Se₃ by over half.", "We haven't compared a gradient at Tl with measurement, so the known error doesn't cover it.", "Our tests had no ²H. Where water or a CH₃, NH₃ or NH₄ group turns, a measured coupling is an average, and can be far smaller.", "The remaining notes are on the crystal's structure and ground state.", "The gap in r²SCAN+rVV10 is typically 20 to 30% too narrow, by our tests.", "With spin–orbit coupling a gap in r²SCAN+rVV10 is usually too narrow, so it needn't be nearer the real one than the gap without."], "caution": "Some of these results are doubtful; see the notes after them.", "structure": {"cell": {"a": 6.764, "b": 6.088, "c": 11.146}, "sites": [["Tl", "2a", 0, 0.1332, 0.0083], ["Mg", "2a", 0, 0.1143, 0.3539], ["H", "2a", 0, 0.6634, 0.3849], ["H", "2a", 0, 0.7681, 0.5161], ["H", "4b", 0.1184, 0.4936, 0.2344], ["H", "4b", 0.1748, 0.6834, 0.9226], ["H", "4b", 0.1758, 0.8903, 0.706], ["H", "4b", 0.2052, 0.2906, 0.5444], ["H", "4b", 0.2474, 0.1379, 0.7208], ["P", "2a", 0, 0.5111, 0.7211], ["O", "2a", 0, 0.4304, 0.2755], ["O", "2a", 0, 0.5401, 0.8579], ["O", "2a", 0, 0.7398, 0.6596], ["O", "2a", 0, 0.8026, 0.4286], ["O", "4b", 0.1872, 0.3868, 0.6805], ["O", "4b", 0.2103, 0.0168, 0.2322], ["O", "4b", 0.2279, 0.2202, 0.4649]], "relaxed_in": "r²SCAN+rVV10", "starting_structure": "a calculated one from the Materials Project"}, "values": {"sites": {"Tl": {"Vzz_1e21_V_per_m2": -6.87, "asymmetry": 0.46}, "Mg": {"Vzz_1e21_V_per_m2": 0.53, "asymmetry": 0.44, "Vzz_axis": "at 78° to its shortest bond (to O)", "isotope": "25Mg", "quadrupole_coupling_size_MHz": 2.55, "highest_NQR_line_MHz": 0.74}, "H1": {"Vzz_1e21_V_per_m2": 3.58, "asymmetry": 0.13, "isotope": "2H", "quadrupole_coupling_size_MHz": 0.247, "highest_NQR_line_MHz": 0.194}, "H2": {"Vzz_1e21_V_per_m2": 2.71, "asymmetry": 0.17, "isotope": "2H", "quadrupole_coupling_size_MHz": 0.188, "highest_NQR_line_MHz": 0.149}, "H3": {"Vzz_1e21_V_per_m2": 2.67, "asymmetry": 0.14, "isotope": "2H", "quadrupole_coupling_size_MHz": 0.185, "highest_NQR_line_MHz": 0.145}, "H4": {"Vzz_1e21_V_per_m2": 2.66, "asymmetry": 0.13, "isotope": "2H", "quadrupole_coupling_size_MHz": 0.184, "highest_NQR_line_MHz": 0.144}, "H5": {"Vzz_1e21_V_per_m2": 2.65, "asymmetry": 0.16, "isotope": "2H", "quadrupole_coupling_size_MHz": 0.183, "highest_NQR_line_MHz": 0.145}, "H6": {"Vzz_1e21_V_per_m2": 2.8, "asymmetry": 0.11, "isotope": "2H", "quadrupole_coupling_size_MHz": 0.194, "highest_NQR_line_MHz": 0.151}, "H7": {"Vzz_1e21_V_per_m2": 2.9, "asymmetry": 0.13, "isotope": "2H", "quadrupole_coupling_size_MHz": 0.2, "highest_NQR_line_MHz": 0.157}, "P": {"Vzz_1e21_V_per_m2": -0.73, "asymmetry": 0.82}, "O1": {"Vzz_1e21_V_per_m2": -10.8, "asymmetry": 0.84, "isotope": "17O", "quadrupole_coupling_size_MHz": 6.68, "highest_NQR_line_MHz": 1.81}, "O2": {"Vzz_1e21_V_per_m2": 8.07, "asymmetry": 0.14, "isotope": "17O", "quadrupole_coupling_size_MHz": 4.99, "highest_NQR_line_MHz": 1.49}, "O3": {"Vzz_1e21_V_per_m2": 8.01, "asymmetry": 0.04, "isotope": "17O", "quadrupole_coupling_size_MHz": 4.96, "highest_NQR_line_MHz": 1.49}, "O4": {"Vzz_1e21_V_per_m2": -13.2, "asymmetry": 0.77, "isotope": "17O", "quadrupole_coupling_size_MHz": 8.15, "highest_NQR_line_MHz": 2.24}, "O5": {"Vzz_1e21_V_per_m2": 8.04, "asymmetry": 0.18, "isotope": "17O", "quadrupole_coupling_size_MHz": 4.98, "highest_NQR_line_MHz": 1.48}, "O6": {"Vzz_1e21_V_per_m2": -11.3, "asymmetry": 0.81, "isotope": "17O", "quadrupole_coupling_size_MHz": 7.0, "highest_NQR_line_MHz": 1.91}, "O7": {"Vzz_1e21_V_per_m2": -10.9, "asymmetry": 0.84, "isotope": "17O", "quadrupole_coupling_size_MHz": 6.74, "highest_NQR_line_MHz": 1.83}}}, "ground_state": {"method": "r²SCAN+rVV10", "program": "dft", "energy_above_hull_meV_per_atom": 0, "magnetic_order": "none"}, "notes_on_the_results": {"notes": ["Where the asymmetry is near 1, Vzz's sign and axis say little."]}, "run_times": {"this_property": ["r²SCAN+rVV10 single point with electric field gradients (50 atoms, 90 k-points): 22 s on 16 vCPUs (AMD EPYC)."]}}